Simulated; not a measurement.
{"formula": "Ba2CaTeO6", "space_group": "Fm-3m", "property": "Seebeck coefficient against doping and temperature", "of": {"carriers": "holes"}, "method": {"name": "Boltzmann equation at a constant relaxation time, on HSE06's bands with spin–orbit coupling, as our own script fitted them to its levels and r²SCAN's", "program": "The DFT code and BoltzTraP2 26.3.1"}, "notes": ["BoltzTraP2 interpolated the bands from 66 k-points that symmetry leaves distinct, and misses further points near the edges by about 1 meV.", "Each mass is that of one parabolic band with as many holes and the same conductivity or Seebeck coefficient.", "While one sign of carrier conducts, the coefficient depends on how the relaxation time changes with energy, and not on its length. The second set of values has scattering in proportion to the density of states, which in doped crystals missed measurements by more, nearly always falling short, and sometimes had the wrong sign.", "Doping only moves the Fermi level in the static crystal's bands, which is crude at 10²¹ per cm³. Phonon drag and polarons are left out, and whether the crystal can be so doped or so heated isn't calculated.", "The remaining notes are on the crystal's structure and ground state.", "The gap in r²SCAN is typically 20 to 30% too narrow, by our tests."], "caution": "Some of these results are doubtful; see the notes after them.", "structure": {"cell": {"a": 8.409}, "sites": [["Ba", "8c", 0.25, 0.25, 0.25], ["Ca", "4a", 0, 0, 0], ["Te", "4b", 0.5, 0.5, 0.5], ["O", "24e", 0.2705, 0, 0]], "relaxed_in": "r²SCAN", "starting_structure": "a calculated one from the Materials Project"}, "values": {"net_doping_per_cm3": [1e+18, 1e+19, 1e+20, 1e+21], "seebeck_coefficient_microvolt_per_K": {"300 K": [751, 553, 356, 169], "600 K": [819, 621, 423, 225], "900 K": [852, 653, 455, 257]}, "seebeck_coefficient_with_scattering_by_density_of_states_microvolt_per_K": {"300 K": [688, 490, 298, 139], "600 K": [788, 589, 392, 201], "900 K": [830, 631, 433, 237]}, "conductivity_over_relaxation_time_1e18_per_ohm_m_s": {"300 K": [0.012, 0.12, 1.2, 12], "600 K": [0.011, 0.11, 1.1, 11], "900 K": [0.0095, 0.095, 0.95, 9.2]}, "fermi_level_below_the_valence_band_top_eV": {"300 K": [-0.16, -0.1, -0.03, 0.04], "600 K": [-0.37, -0.25, -0.13, 0.0], "900 K": [-0.6, -0.43, -0.25, -0.06]}, "conductivity_mass_in_electron_masses": {"300 K": [2.4, 2.4, 2.4, 2.4], "600 K": [2.6, 2.6, 2.6, 2.7], "900 K": [3.0, 3.0, 3.0, 3.1]}, "seebeck_mass_in_electron_masses": {"300 K": [7.4, 7.4, 7.4, 7.3], "600 K": [6.2, 6.2, 6.2, 6.0], "900 K": [5.3, 5.3, 5.3, 5.2]}, "highest_power_factor_over_relaxation_time_1e10_W_per_m_K2_s": {"300 K": 33, "600 K": 54, "900 K": 61}, "doping_at_that_power_factor_per_cm3": {"300 K": 1e+21, "600 K": 1e+21, "900 K": 1e+21}, "seebeck_coefficient_at_that_power_factor_microvolt_per_K": {"300 K": 169, "600 K": 225, "900 K": 257}, "gap_of_these_bands_eV": 5.22}, "ground_state": {"method": "r²SCAN", "program": "dft", "energy_above_hull_meV_per_atom": 0, "magnetic_order": "none"}, "notes_on_the_results": {"notes": ["The bands are r²SCAN's, corrected by a fit to HSE06's own levels at 51 k-points. Near the edges the fit misses a point that is left out of it by about 1 meV, on average.", "The bands have a gap of 5.22 eV, against a gap of 4.18 eV in r²SCAN with spin–orbit coupling.", "Within 0.3 eV of their top, the valence bands have maxima at Γ (one valley, shared by 2 bands) and at Γ (one valley, 0.02 eV lower).", "The highest power factor is sought among the dopings of 10¹⁷ to 10²¹ per cm³ that give the coefficient the carriers' own sign, and leave the Fermi level within 0.5 eV of the gap. At 300, 600 and 900 K it is still rising at one of those limits."], "on_the_method": {"known_error": "In our only tests with gaps over 1 eV in r²SCAN, on three oxides and TiCoSb, whose gaps reach 2.2 eV, it fell short of all 14 measured coefficients, typically by a third."}}, "run_times": {"this_property": ["r²SCAN+SOC single point with band energies, 2 runs (10 atoms, 4×4×4 k-mesh): 8 s (bands at 20 k-points) and 15 s (bands at 63 k-points) on 16 vCPUs (AMD EPYC).", "r²SCAN+SOC single point with band energies, 2 runs (10 atoms, 4×4×4 k-mesh): 9 s (bands at 4 k-points) and 12 s (bands at 7 k-points) on 4 vCPUs (AMD EPYC).", "Gaussian-process model of a hybrid's correction to the bands, 3 runs: 1 to 2 s each on 4 vCPUs (Intel Xeon), summing to 4 s.", "HSE06+SOC single point with band energies, 2 runs (10 atoms, 3×3×3 k-mesh, light settings): 59 s (bands at 20 k-points) and 85 s (bands at 27 k-points) on 16 vCPUs (AMD EPYC).", "BoltzTraP2, band interpolation and Boltzmann transport (10 atoms, 12 bands, 66 irreducible k-points): 5 s on 4 vCPUs (Intel Xeon).", "BoltzTraP2, band interpolation and search for valleys (10 atoms, 12 bands, 66 irreducible k-points): 2 s on 4 vCPUs (Intel Xeon).", "Together these used 47 vCPU-minutes."]}}